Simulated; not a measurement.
{"formula": "MgO", "space_group": "Fm-3m", "property": "the electronic and static permittivities, Born charges and optical vibrations at Γ", "method": {"name": "the dielectric response, starting from the crystal as relaxed in r²SCANh", "program": "our DFT code", "run_in": "r²SCANh", "as_run": ["Our DFT code calculated the response to a field and the vibrations at Γ by perturbation theory in r²SCANh, for the relaxed crystal."], "by_quantity": ["birefringence: r²SCANh, of the electrons alone, at long wavelengths; in size", "refractive index: r²SCANh, of the electrons alone, at long wavelengths"], "in_general": "Perturbation theory gives the electronic permittivity and, except in most magnets, the Born charges. Where it can't take the ground state's functional, another stands in. Harmonic vibrations give the ions' part. Against measurements, r²SCAN's electronic permittivity was typically 5% off (HSE06's 2%), at worst 31% high or 66% low, and the top frequency 3%. Across 120 crystals, r²SCAN's static permittivity was typically 4% off below 20, and 21% above. Our DFT code gives the electrons' response and force constants. A repeat uses VASP. Our own scripts take slopes where runs give only forces or Berry phases, impose symmetry and sum rules, find the modes, and apply Gonze and Lee's formulas."}, "notes": ["Our DFT code calculated the response to a field and the vibrations at Γ by perturbation theory in r²SCANh, for the relaxed crystal."], "values": {"electronic_permittivity": 2.92, "static_permittivity": 9.5, "refractive_index": 1.709, "birefringence": 0, "lowest_optical_vibration_at_Γ_in_cm⁻¹": 405, "highest_vibration_at_Γ_without_the_longitudinal_shift_in_cm⁻¹": 405, "highest_vibration_at_Γ_with_the_longitudinal_shift_in_cm⁻¹": 731}, "structure": {"cell": {"a": 4.192}, "sites": [["Mg", "4a", 0, 0, 0], ["O", "4b", 0.5, 0.5, 0.5]], "relaxed_in": "r²SCANh", "starting_structure": "a measured one from the Crystallography Open Database"}, "notes_on_the_results": {"notes": ["Electronic permittivity ε∞, with the ions held: 2.92. Well below the gap and above the vibrations, the mean gives a refractive index of 1.709.", "Born charges in e, as means over directions: Mg +1.98, O −1.98.", "Static permittivity, with the ions free and the cell held: 9.53. The ions' part comes from the vibration at 405 cm⁻¹, whose kinetic energy is 60% O and 40% Mg.", "Optical vibrations at Γ, without the longitudinal shift, in cm⁻¹: 405* (×3). Those marked * are infrared-active. With the field that a long polar wave brings, the highest frequency in any direction is 731 cm⁻¹."]}, "run_times": {"this_calculation": ["Our DFT code, r²SCANh DFPT Γ-point phonons with their ground state (2 atoms, 8×8×8 k-mesh): 9 s on 16 vCPUs (Intel Xeon).", "Our DFT code, r²SCANh single point (2 atoms, 5×5×5 k-mesh): 5 s on 16 vCPUs (Intel Xeon).", "Our DFT code, r²SCANh DFPT permittivity and Born charges with their ground state (2 atoms, 5×5×5 k-mesh): 2 s on 16 vCPUs (Intel Xeon).", "Together these used 4.3 vCPU-minutes."]}}